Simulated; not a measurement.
{"formula": "Ca4GaSb", "space_group": "P4/mmm", "property": "relaxed structure and formation energy", "method": {"name": "r²SCAN", "program": "dft", "known_error": "On alloys and other crystals with few anions or none in our tests, it missed measured formation enthalpies by 0.05 eV per atom and volumes by 1.5% on average. Its competing phases and elements may have used any of our builds. Put on one zero, their energies agreed within 0.13 meV per atom in nine of ten, but about one magnetic run in fifty ended in another state."}, "notes": ["A learned potential took the relaxation's first steps, and DFT finished it. No distortion of lower symmetry was looked for, except any that an order of spins or orbitals brings, so the crystal may be unstable against one.", "The values with spin–orbit coupling rest on a further run, with no atom moved. All the others leave it out.", "The hull is built from a list of measured and predicted phases of these elements, in the same method. Most of those were relaxed by a learned potential and then loosely by DFT, which in a few left the potential's cell as it was.", "The formation energy is relative to fcc Ca, α-Ga and rhombohedral Sb."], "caution": "Some of these results are doubtful; see the notes after them.", "values": {"formation_energy_eV_per_atom": -0.724, "energy_above_hull_meV_per_atom": 22, "cohesive_energy_eV_per_atom": 3.01, "band_gap_eV": 0.0, "states_at_fermi_level_per_eV_per_atom": 0.13, "unenhanced_sommerfeld_coefficient_mJ_per_K2_per_mol_of_atoms": 0.31, "density_g_per_cm3": 2.89, "volume_Å3_per_atom": 33.66, "magnetic_order": "none", "formation_energy_with_spin_orbit_eV_per_atom": -0.724, "band_gap_with_spin_orbit_eV": 0.0, "states_at_fermi_level_with_spin_orbit_per_eV_per_atom": 0.13, "dimensions_of_bonding": 3, "is_polar": false, "nearest_neighbours_Å": {"Ca–Ga": 3.13, "Ca–Sb": 3.27}, "neighbours": {"Ca": "2 Ga at 3.13 Å, 2 Sb at 3.27 Å and 6 Ca (1 at 3.48, 4 at 3.69 and 1 at 3.96 Å)", "Ga": "8 Ca at 3.13 Å [cube]", "Sb": "8 Ca at 3.27 Å [cube]"}, "lowest_mixture_of_other_formulas": [{"formula": "Ca28Ga11", "space_group": "Imm2", "share_of_atoms": 0.501, "formation_energy_eV_per_atom": -0.362, "structure_is_from": "the Materials Project"}, {"formula": "Ca5Sb3", "space_group": "Pnma", "share_of_atoms": 0.444, "formation_energy_eV_per_atom": -1.194, "structure_is_from": "the Materials Project"}, {"formula": "Ca8Ga7", "space_group": "P2_13", "share_of_atoms": 0.054, "formation_energy_eV_per_atom": -0.519, "structure_is_by_analogy": true}], "energy_above_that_mixture_meV_per_atom": 16}, "structure": {"cell": {"a": 5.212, "c": 7.434}, "sites": [["Ca", "4i", 0, 0.5, 0.2337], ["Ga", "1a", 0, 0, 0], ["Sb", "1d", 0.5, 0.5, 0.5]], "relaxed_in": "r²SCAN", "before_relaxation": {"source": "a calculated one from the Alexandria database", "space_group": "P4/mmm", "cell": {"a": 5.228, "c": 7.472}, "sites": [["Ca", "4i", 0, 0.5, 0.2342], ["Ga", "1a", 0, 0, 0], ["Sb", "1d", 0.5, 0.5, 0.5]]}}, "notes_on_the_results": {"notes": ["The states at the Fermi level are averaged over about 0.1 eV. Its bands overlap so little that this average may be what gives it most of them, so they and the Sommerfeld coefficient are only rough.", "The crystal lies 22 meV per atom above another structure of this formula, one built by analogy with a form of Sr₄GaSb, in space group Pnma. That structure has a formation energy of −0.746 eV per atom and 30.6 Å³ per atom, and is listed with 24 atoms in its primitive cell. On its own mesh of k-points, that structure's gap is 0.1 eV in r²SCAN (a full calculation, which looks between those k-points, may find it up to 1 eV narrower, or closed).", "No lower state came from starting with parallel or opposed spins.", "It has no gap, as the valence and conduction bands overlap, by at least 0.13 eV.", "With spin–orbit coupling it has no gap, as the valence and conduction bands overlap by at least 0.12 eV. Without it there is none, as they overlap by at least 0.13 eV. The two overlaps come from different k-points, so a change in them needn't all be the coupling's.", "Its bands, in r²SCAN, touch or overlap only slightly, and that functional can close a real gap."]}, "run_times": {"relaxation_and_ground_state": ["The learned potential PET-MAD, first guess at the structure, which DFT may not use (6 atoms): 11 s on 4 vCPUs (AMD EPYC).", "r²SCAN single point, 10 runs: from 8 s (6 atoms, 200 k-points, light settings) to 23 s (12 atoms, 96 k-points, spin-polarised, light settings) on 4 vCPUs (Intel Xeon), summing to 2.4 min.", "r²SCAN single point (12 atoms, 96 k-points, spin-polarised, light settings): 11 s on 16 vCPUs (Intel Xeon).", "r²SCAN relaxation (6 atoms, 245 k-points, 4 steps): 20 s on 4 vCPUs (Intel Xeon).", "r²SCAN single point with band energies, 3 runs (6 atoms, 216 k-points): from 12 s (bands at 10 k-points) to 31 s (bands at 123 k-points) on 4 vCPUs (Intel Xeon), summing to 56 s.", "r²SCAN single point with band energies (6 atoms, 216 k-points, bands at 365 k-points): 12 s on 16 vCPUs (Intel Xeon).", "r²SCAN single point with density of states (6 atoms, 108 k-points, 864-point k-mesh for the density of states): 15 s on 4 vCPUs (Intel Xeon).", "r²SCAN+SOC single point with density of states (6 atoms, 108 k-points, 864-point k-mesh for the density of states): 19 s on 16 vCPUs (Intel Xeon).", "r²SCAN+SOC single point with band energies (6 atoms, 108 k-points, bands at 11 k-points): 25 s on 4 vCPUs (Intel Xeon).", "Together these used 29 vCPU-minutes."]}}